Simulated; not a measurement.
{"formula": "Al2O3", "space_group": "R-3c", "property": "point defect", "of": {"defect": "Cr on Al's site"}, "method": {"name": "DD-RSH-CAM supercell at one k-point, with the atoms relaxed from where r²SCAN left them after a search in PBEsol, and corrected for its size, with r²SCAN's changes of energy in a larger supercell of 190 atoms", "program": "Our DFT code for the hybrid's energies, with VASP 6.6.1 for the search and the defect's orbitals, our DFT code for the band gap and the permittivities, and pydefect 0.10.1 for the correction", "known_error": "Only four levels of V to Ni in semiconductors were checked, which were 0.5 eV from measured ones on average and up to 1.2; those tests had no larger supercell and no relaxation in the hybrid. This method failed a later check on 3d metals on a host atom's site, though it would have passed without the cases in Ge. It missed 4 of 13 measured levels, and we allowed at most a fifth. With each missed one put at a band edge, it was off by 27% of the gap on average, and a guess of mid-gap by 28%. That leaves out 32 more, which it hadn't settled or hadn't been run for. Of the 8 in hosts other than Ge it missed 1, and was off by 19%, against that guess's 23%. Those checks against measurement, and any on this hybrid's levels in the notes, took its energies from VASP, and weren't repeated with our DFT code's, which are used here."}, "notes": ["Charges from +3 to −3 were calculated, in a supercell of 80 atoms whose images lie 9.5 Å apart. There, at one mean-value k-point, away from Γ, VASP relaxed 47 defect structures with PBEsol, and then, with r²SCAN, the best at each charge that the defect held. A relaxation stops, often at its first step in the second functional, once it is predicted to gain under 4 meV more in the first or 8 meV in the second, and that gain is counted. One that runs out of steps may have up to 50 meV left. The size correction (after Kumagai and Oba) uses a static permittivity of 9.3 to 11.3 by axis.", "Only the nearest neighbours are listed, so longer bonds may be left out.", "The remaining notes are on the crystal's structure and ground state.", "The gap in r²SCAN is typically 20 to 30% too narrow, by our tests."], "caution": "Some of these results are doubtful; see the notes after them.", "values": {"host_band_gap_eV": 10.05, "stable_charges": [2, 1, 0, -1, -2], "further_charges_may_be_stable": true, "transition_levels": [{"charges": "+2/+1", "above_valence_band_eV": 1.04, "below_conduction_band_eV": 9.01}, {"charges": "+1/0", "above_valence_band_eV": 1.94, "below_conduction_band_eV": 8.11}, {"charges": "0/-1", "above_valence_band_eV": 7.01, "below_conduction_band_eV": 3.04}, {"charges": "-1/-2", "above_valence_band_eV": 9.45, "below_conduction_band_eV": 0.6}], "capture_of_a_carrier": {"charge_before": -1, "captures": "hole", "zero_phonon_line_eV": 7.01, "relaxation_energy_eV": 1.69, "mean_phonon_energy_meV": 82, "huang_rhys_factor": 20.8, "classical_barrier_to_nonradiative_capture_eV": 4.17, "emission_peak_if_radiative_eV": 5.32, "emission_width_at_300_K_eV": 0.91}}, "structure": {"cell": {"a": 4.759, "c": 12.995}, "sites": [["Al", "12c", 0, 0, 0.1481], ["O", "18e", 0.3064, 0, 0.25]], "relaxed_in": "r²SCAN", "starting_structure": "a measured one from the Crystallography Open Database"}, "ground_state": {"method": "r²SCAN", "program": "our DFT code", "energy_above_hull_meV_per_atom": 0, "magnetic_order": "none"}, "notes_on_the_results": {"notes": ["VASP then relaxed the perfect cell and seven of the defect's structures in DD-RSH-CAM, on the same lattice. The perfect cell's atoms hardly moved. The valence-band top is the perfect cell's highest level, moved by r²SCAN's step from its k-point to the true top. The gap of 10.05 eV is DD-RSH-CAM's by our DFT code on r²SCAN's structure, less the 0.01 eV by which relaxing narrowed it at the cell's k-point. DD-RSH-CAM's share of exact exchange falls from 100% at short range to 33% at long range, which is the inverse of the crystal's electronic permittivity, and is half way between at 0.3 Å. Our DFT code then relaxed each of VASP's DD-RSH-CAM supercells further, with its own PAW files, starting from VASP's spins, and sought no other spin. The hybrid's structures, energies and forces, the potentials for its size corrections and the perfect cell's moves, gain and levels are all our DFT code's. VASP's runs give only the shapes and heights of the defect's orbitals, which decide whether a state counts, and the atoms' shares of the spin.", "The study in r²SCAN has these doubts. At a charge of +3, but for the move of the valence-band top to HSE06's, holes are bound hardly more deeply than in the perfect crystal, if at all, and may lie on the host. So that charge isn't counted. Whether a charge more positive than +2 is stable isn't known, since that turns on an energy that this method can't give. The hybrid started only from its structures, so a level beside a charge of +3 isn't settled here either.", "With r²SCAN, VASP also relaxed the states that are stable or nearly so in a larger supercell, of 190 atoms whose images lie 12.7 Å apart, and corrected them likewise. That changed their energies by −0.05 eV at +3, −0.03 eV at +2, 0.00 eV at +1, −0.01 eV at 0, −0.06 eV at −1 and −0.21 eV at −2. DD-RSH-CAM wasn't run in that cell, and its energies at those charges are given the same changes. A still larger cell might move a level by up to as much again, either way.", "As the Fermi level rises through the gap, the defect's charge goes from +2 to +1, then 0, then −1, then −2. (+2/+1) lies 1.04 eV above the valence-band top and 9.01 eV below the conduction-band bottom. (+1/0) lies 1.94 eV above the valence-band top and 8.11 eV below the conduction-band bottom. (0/−1) lies 7.01 eV above the valence-band top and 3.04 eV below the conduction-band bottom. (−1/−2) lies 9.45 eV above the valence-band top and 0.60 eV below the conduction-band bottom.", "Counting from the valence-band top, the study from r²SCAN's energies, in HSE06's gap of 8.1 eV, has (+3/+2) at 0.35 eV; (+2/+1) at 0.86 eV; (+1/0) at 1.97 eV; (0/−1) at 6.40 eV; (−1/−2) at 7.86 eV. That puts (+3/+2) 7.74 eV, (+2/+1) 7.23 eV, (+1/0) 6.12 eV, (0/−1) 1.70 eV and (−1/−2) 0.24 eV below HSE06's conduction-band bottom. Not all of that study's levels are settled.", "At a charge of +2, with one unpaired electron and 66% of the atoms' spin on one Cr, it has 6 O at 1.79 to 1.94 Å, where Al had 6 O at 1.86 to 1.97 Å. At a charge of +1, with two unpaired electrons and 96% of the atoms' spin on one Cr, it has 6 O at 1.84 to 1.95 Å, where Al had 6 O at 1.86 to 1.97 Å. At a charge of 0, with three unpaired electrons and 98% of the atoms' spin on one Cr, it has 6 O at 1.94 to 1.98 Å, where Al had 6 O at 1.86 to 1.97 Å. At a charge of −1, with four unpaired electrons and 97% of the atoms' spin on one Cr, it has 6 O at 1.97 to 2.19 Å, where Al had 6 O at 1.86 to 1.97 Å. At a charge of −2, with five unpaired electrons and 96% of the atoms' spin on one Cr, it has 3 O at 2.02 Å, where Al had 6 O at 1.86 to 1.97 Å, and lies 0.5 Å off the site.", "At a charge of −1 the defect can capture a hole from the valence-band top, which frees 7.01 eV. The atoms then move, and give 1.69 eV to phonons, so the emission peaks at 5.32 eV. Of that relaxation, 0.52 eV is the correction for the cell's size, mostly for the ions' polarisation beyond it. The motion and its forces are only those within the cell. By the forces that set off that motion, the phonons' mean energy is 82 meV, and so the Huang–Rhys factor is 21. That makes the band 0.88 eV wide at half its height in the cold, and 0.91 eV at 300 K. The two states' parabolas cross 4.2 eV up, which is the classical barrier to capture without light. Any error in DD-RSH-CAM's gap passes into these energies. Stiff modes rule the phonons' mean energy, so the Huang–Rhys factor is a lower bound. This isn't the light of a transition within Cr's own d or f shells, which wasn't calculated. This hybrid's light wasn't checked against measurement.", "At a charge of +1, −1 and −3 at least one starting structure didn't settle, or rearranged the whole cell, and is left out. Where Cr has a partly filled d or f shell, its levels are less sure, since its starting structures and spins are r²SCAN's, and a hybrid too can misplace such a shell.", "In the study in r²SCAN, the last hole at a charge of +2 is bound hardly more deeply, if at all, than one that traps itself in the perfect crystal, which gains 0.81 eV with its self-interaction avoided. So it may belong or pass to the host, and that charge may not be stable. In our tests on nine oxides of Zn, Cd or main-group metals, DD-RSH-CAM's gap was always wider than the measured one, by 0.7 eV on average. So this gap may be too wide, and levels may lie nearer one edge or both than is given."]}, "run_times": {"this_property": ["Our DFT code, r²SCAN DFPT permittivity and Born charges with their ground state (10 atoms, 100 k-points, 100-point k-mesh for the density and further k-points of its own for the field's response): 6 s on 4 vCPUs (AMD EPYC 9R45).", "Our DFT code, RPA@r²SCAN dielectric matrix at one q-point with its ground state (10 atoms, 9 k-points, 763 empty bands, 150 eV screening cutoff): 12 s on 4 vCPUs (Intel Xeon).", "Our DFT code, DD-RSH-CAM single point (10 atoms, 4×4×4 k-mesh): 7 s on 16 vCPUs (AMD EPYC).", "Our DFT code, DD-RSH-CAM's screened stand-in single point with band energies (10 atoms, 4×4×4 k-mesh, bands at 1 k-point): 6 s on 16 vCPUs (AMD EPYC).", "Our DFT code, r²SCAN single point (10 atoms, 100 k-points): 6 s on 4 vCPUs (Intel Xeon).", "Our DFT code, HSE06 single point with band energies (10 atoms, 4×4×4 k-mesh, bands at 1 k-point): 9 s on 16 vCPUs (AMD EPYC).", "Our DFT code, r²SCAN single point with band energies (10 atoms, 6×6×6 k-mesh, bands at 4 k-points): 5 s on 4 vCPUs (Intel Xeon).", "Our DFT code, r²SCAN DFPT Γ-point phonons, permittivity and Born charges with their ground state (10 atoms, 100 k-points, 100-point k-mesh for the density and further k-points of its own for the field's response): 9 s on 16 vCPUs (AMD EPYC).", "pydefect, finite-size charge corrections, 53 runs: 2 to 3 s each on 4 vCPUs, summing to 2.1 min.", "pydefect, finite-size charge corrections, 7 runs: 1 to 5 s each on 16 vCPUs, summing to 19 s.", "Our DFT code, DD-RSH-CAM single point of a supercell, 2 runs (80 atoms, 1 k-point): 42 s and 59 s (spin-polarised) on 16 vCPUs (Intel Xeon).", "Our DFT code, DD-RSH-CAM further relaxation of a supercell's atoms, 8 runs (80 atoms, 1 k-point): from 56 s (3 steps) to 14 min (spin-polarised, 5 steps) on 16 vCPUs (Intel Xeon), summing to 60 min.", "Its runs, timed or not, include those on the perfect crystal, and the semilocal search for the defect's structures."]}}